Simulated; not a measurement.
{"formula": "AlV4S8", "space_group": "F-43m", "property": "phonon spectrum", "method": {"name": "harmonic phonons by finite displacements in r²SCAN", "program": "Our DFT code for the forces and phonopy 4.13 for the interpolation, with our own scripts for the force constants and sums", "known_error": "In our tests of r²SCAN, 11 of 136 crystals with a measured structure had an imaginary mode, and in 7 crystals whose lowest mode was at 20i to 73i cm⁻¹, VASP's lay within 9 cm⁻¹ of it."}, "notes": ["The electrons are smeared by 0.15 eV, which weakens any anomaly that comes from the Fermi surface.", "The zone's boundary is listed only where a wave doubles the cell.", "The k-points can move a metal's low modes far: in our tests a denser mesh raised one by half in one metal, and made a large imaginary one real in another.", "The spectrum is that of this magnetic state, and weak moments that the real metal lacks could hide an instability.", "A negative frequency is an imaginary one.", "The remaining notes are on the crystal's structure and ground state.", "Without a U, r²SCAN can turn an insulating sulfide or selenide with moments into a metal, as r²SCAN did GaV₄S₈ in our tests, though most such metals had no gap in HSE06 either.", "r²SCAN can give a metal moments that are too large, or that the real one lacks, and can choose the wrong order."], "caution": "Some of these results are doubtful; see the notes after them.", "values": {"has_imaginary_modes": true, "most_imaginary_frequency_cm-1": -49, "most_imaginary_at": "W", "highest_frequency_cm-1": 465, "optical_frequencies_at_gamma_cm-1": [135, 135, 135, 180, 180, 180, 195, 195, 206, 206, 206, 222, 222, 222, 223, 249, 249, 249, 255, 255, 313, 313, 313, 313, 313, 313, 318, 318, 398, 415, 441, 441, 441, 457, 457, 457], "frequencies_at_zone_boundary_cm-1": {"X": [31, 104, 104, 126, 126, 134, 143, 167, 167, 186, 190, 196, 196, 208, 234, 241, 242, 242, 248, 260, 260, 261, 267, 284, 291, 291, 312, 316, 317, 321, 321, 366, 395, 435, 435, 448, 448, 454, 464], "L": [47, 82, 82, 123, 123, 130, 149, 176, 176, 182, 182, 184, 214, 214, 224, 235, 241, 241, 248, 249, 249, 262, 262, 292, 295, 295, 310, 314, 314, 324, 324, 372, 395, 437, 437, 447, 447, 458, 465]}, "dispersion_cm-1": {"(ζ, 0, 0)": {"ζ = 0": [0, 0, 0, 135, 135, 135, 180, 180, 180, 195, 195, 206, 206, 206, 222, 222, 222, 223, 249, 249, 249, 255, 255, 313, 313, 313, 313, 313, 313, 318, 318, 398, 415, 441, 441, 441, 457, 457, 457], "ζ = 1/2*": [65, 65, 78, 133, 133, 140, 145, 172, 172, 181, 191, 203, 203, 204, 228, 229, 237, 237, 248, 248, 251, 252, 266, 300, 300, 303, 313, 317, 317, 320, 320, 381, 402, 438, 438, 453, 453, 453, 459], "ζ = 1": [31, 104, 104, 126, 126, 134, 143, 167, 167, 186, 190, 196, 196, 208, 234, 241, 242, 242, 248, 260, 260, 261, 267, 284, 291, 291, 312, 316, 317, 321, 321, 366, 395, 435, 435, 448, 448, 454, 464]}, "(ζ, ζ, 0)": {"ζ = 0": [0, 0, 0, 135, 135, 135, 180, 180, 180, 195, 195, 206, 206, 206, 222, 222, 222, 223, 249, 249, 249, 255, 255, 313, 313, 313, 313, 313, 313, 318, 318, 398, 415, 441, 441, 441, 457, 457, 457], "ζ = 1/2*": [49, 78, 94, 126, 135, 136, 138, 167, 173, 178, 184, 198, 212, 215, 222, 229, 239, 243, 249, 250, 256, 260, 263, 292, 295, 297, 310, 315, 316, 323, 323, 372, 396, 437, 438, 447, 449, 458, 461], "ζ = 3/4*": [-39, 101, 119, 123, 124, 135, 140, 167, 171, 178, 184, 197, 207, 212, 229, 237, 239, 246, 249, 253, 262, 262, 268, 282, 290, 293, 310, 315, 317, 323, 323, 366, 394, 436, 437, 446, 447, 457, 463], "ζ = 1": [31, 104, 104, 126, 126, 134, 143, 167, 167, 186, 190, 196, 196, 208, 234, 241, 242, 242, 248, 260, 260, 261, 267, 284, 291, 291, 312, 316, 317, 321, 321, 366, 395, 435, 435, 448, 448, 454, 464]}, "(ζ, ζ, ζ)": {"ζ = 0": [0, 0, 0, 135, 135, 135, 180, 180, 180, 195, 195, 206, 206, 206, 222, 222, 222, 223, 249, 249, 249, 255, 255, 313, 313, 313, 313, 313, 313, 318, 318, 398, 415, 441, 441, 441, 457, 457, 457], "ζ = 1/4*": [51, 51, 80, 133, 133, 133, 152, 176, 176, 186, 186, 192, 211, 211, 223, 226, 233, 233, 247, 247, 250, 259, 259, 303, 303, 304, 312, 316, 316, 321, 321, 385, 403, 439, 439, 452, 452, 452, 461], "ζ = 1/2": [47, 82, 82, 123, 123, 130, 149, 176, 176, 182, 182, 184, 214, 214, 224, 235, 241, 241, 248, 249, 249, 262, 262, 292, 295, 295, 310, 314, 314, 324, 324, 372, 395, 437, 437, 447, 447, 458, 465]}}, "density_of_states": {"bin_width_cm-1": 25, "percent_of_modes": [0, 1, 2, 3, 2, 9, 5, 8, 7, 13, 9, 6, 14, 0, 2, 3, 0, 9, 6], "percent_imaginary": 0.8}, "mean_frequency_cm-1": null, "zero_point_energy_meV_per_atom": null, "vibrational_entropy_J_per_K_mol_atoms": null, "isochoric_heat_capacity_J_per_K_mol_atoms": null}, "measured": ["Measured: highest zone-centre phonon 443 cm⁻¹ (single crystal, 295 K, infrared reflectivity)."], "structure": {"cell": {"a": 9.701}, "sites": [["Al", "4a", 0, 0, 0], ["V", "16e", 0.3939, 0.3939, 0.3939], ["S", "16e", 0.1346, 0.1346, 0.1346], ["S", "16e", 0.6284, 0.6284, 0.6284]], "relaxed_in": "r²SCAN", "starting_structure": "a calculated one from the Materials Project"}, "ground_state": {"method": "r²SCAN", "program": "our DFT code", "energy_above_hull_meV_per_atom": 0, "magnetic_order": "ferromagnetic"}, "notes_on_the_results": {"notes": ["The force constants are from frozen waves at 3 distinct wavevectors, on a superlattice that is at least 13 Å across. The softest waves were calculated again with more k-points. One more wave was calculated, where the interpolation was imaginary.", "There are imaginary modes at 1 of the 4 wavevectors that were calculated. The lowest calculated mode is 49i cm⁻¹ at W. It has 71% of its kinetic energy on V and 29% on S. V moves furthest. So in r²SCAN the crystal would distort at 0 K, but that functional can invent such a mode in a magnetic metal. In our test it gave a stable ferromagnet (hcp Co) a mode of about 250i cm⁻¹ in two codes, where PBEsol has a real one at 266 cm⁻¹.", "The sums over the modes don't count as values, since they need every mode to be real. With every imaginary mode, which is 0.8% of all, taken as a real one of the same size, the sums over the zone give a mean frequency of 262 cm⁻¹, a zero-point energy of 48.8 meV per atom, and at 298 K an entropy of 23.8 and a heat capacity of 21.5 J/(K·mol of atoms). The lowest gap in the spectrum runs from 270 to 280 cm⁻¹.", "The forces are those of its calculated ferromagnetic order at 0 K.", "The dispersion's lines are in the reciprocal axes of the conventional cell, and run from Γ up to the wave that doubles the primitive cell. A point with * is interpolated, which is least sure for the lowest branches, and can make a real mode imaginary. Here the interpolation may well make the lowest modes too soft.", "The remaining notes are on the crystal's structure and ground state.", "The V ions lie on a symmetry axis and, by a rough count from the net moment, may have their d level partly filled, and no run started from a Jahn–Teller distortion that alternates from ion to ion. So r²SCAN could have missed a gap that needs such a distortion, or an order of the orbitals or charges."]}, "run_times": {"this_property": ["Our DFT code, r²SCAN single point, 37 runs (spin-polarised): from 16 s (13 atoms, 8×8×8 k-mesh) to 8.5 min (26 atoms, 864 k-points) on 16 vCPUs (AMD EPYC), summing to 2.0 h.", "Our DFT code, r²SCAN single point (13 atoms, 500 k-points, spin-polarised): 83 s on 4 vCPUs (AMD EPYC).", "phonopy, phonon spectrum and thermal properties from given force constants (13 atoms): 1 s on 4 vCPUs (AMD EPYC).", "phonopy, phonon density of states from given force constants (13 atoms): 1 s on 4 vCPUs (AMD EPYC).", "phonopy, phonon dispersion from given force constants (13 atoms): 2 s on 4 vCPUs (AMD EPYC).", "Together these used 32 vCPU-hours."]}}